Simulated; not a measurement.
{"formula": "C12H12Br6N6Re", "space_group": "P-1", "property": "band gap", "method": {"name": "HSE06, without phonons or spin–orbit coupling", "program": "dft", "known_error": "In our one test on a magnet of a 4d or 5d metal HSE06's gap was about 2 eV wider than the measured one, and in 44 magnetic insulators of 3d metals it missed by 0.7 eV on average."}, "notes": ["Whether the gap is direct is judged in the zone of the magnetic cell, which is twice as large as the crystal's primitive cell and folds its bands.", "Excitations within a partly filled d shell can absorb light far below this gap.", "Spin–orbit coupling, which is left out, may change this gap.", "The remaining notes are on the crystal's structure and ground state.", "The magnetic orders were compared without spin–orbit coupling, which is strong on Re, and can change which is lowest.", "r²SCAN+rVV10 can choose the wrong magnetic order, or give one to a crystal that really has none."], "caution": "The crystal's structure or ground state is in some doubt; see the notes after the results.", "structure": {"cell": {"a": 7.306, "b": 8.038, "c": 8.622, "alpha": 86.89, "beta": 77.81, "gamma": 83.64}, "sites": [["Re", "1a", 0, 0, 0], ["C", "2i", 0.1968, 0.4082, 0.5264], ["C", "2i", 0.2316, 0.5466, 0.5992], ["C", "2i", 0.2464, 0.3908, 0.3599], ["C", "2i", 0.322, 0.6669, 0.4976], ["C", "2i", 0.3337, 0.5108, 0.2591], ["C", "2i", 0.3728, 0.6495, 0.3323], ["N", "2i", 0.3846, 0.8145, 0.5228], ["N", "2i", 0.4609, 0.7886, 0.278], ["N", "2i", 0.4682, 0.8869, 0.3917], ["H", "2i", 0.1267, 0.31, 0.599], ["H", "2i", 0.1903, 0.5619, 0.7263], ["H", "2i", 0.2117, 0.2803, 0.3098], ["H", "2i", 0.3679, 0.4987, 0.1316], ["H", "2i", 0.3749, 0.8715, 0.628], ["H", "2i", 0.4807, 0.1761, 0.8356], ["Br", "2i", 0.0224, 0.9844, 0.2872], ["Br", "2i", 0.1237, 0.2823, 0.9736], ["Br", "2i", 0.3332, 0.8561, 0.9213]], "relaxed_in": "r²SCAN+rVV10", "starting_structure": "a measured one from the Crystallography Open Database"}, "values": {"band_gap_eV": 2.98, "gap_type": "direct", "least_direct_gap_eV": 2.98, "band_gap_with_spin_orbit_eV": null}, "ground_state": {"method": "r²SCAN+rVV10", "program": "dft", "energy_above_hull_meV_per_atom": 248, "band_gap_eV": 1.97, "band_gap_with_spin_orbit_eV": 1.75, "magnetic_order": "antiferromagnetic"}, "notes_on_the_results": {"notes": ["HSE06 with spin–orbit coupling isn't set up here for magnets. The change that the coupling makes in r²SCAN+rVV10 would leave a gap of 2.76 eV, but what it does to this partly filled shell there needn't hold in HSE06.", "The remaining notes are on the crystal's structure and ground state.", "The spins lie 7.3 Å or more apart and hardly couple, so they would be paramagnetic at all but the lowest temperatures.", "The ground state's band edges weren't searched for again with spin–orbit coupling, so its gap with that may be too wide."]}, "run_times": {"this_property": ["HSE06 single point with band energies (74 atoms, 4 k-points, bands at 6 k-points, spin-polarised): 51 s on 32 vCPUs (AMD EPYC)."]}}